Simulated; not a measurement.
{"formula": "Cu2SnSe2S", "space_group": "Cmc2_1", "property": "lattice thermal conductivity", "of": {"temperature_K": 600}, "method": {"name": "the phonons' Boltzmann equation with three-phonon, four-phonon and isotope scattering but none by electrons, and wave-like tunnelling between branches, on forces from r²SCAN", "program": "The DFT code, phono3py 4.13 and FourPhonon 1.3, with our own scripts for the force constants", "known_error": "In our tests near 300 K, some in PBEsol, crystals that were too anharmonic for this method or had imaginary modes came out at 0.3 to 4 times the measured value."}, "notes": ["Se and S are ordered here on sites with like surroundings, over which a real sample may mix them at random. The conductivity is the ordered model's. Scattering by disorder is left out, so the disordered alloy's may be several times lower, above all where it mixes unlike masses.", "In r²SCAN the crystal has no gap, or one of under 0.1 eV. Heat that electrons carry, which is most of a good metal's, is left out, and so is their scattering of phonons. In our test, InAs, InSb and black phosphorus, whose calculated gaps are under 0.1 eV, came within 13% of their measured conductivities. Cu, TiC and θ-TaN came within 15% of the lattice's part in published calculations that have that scattering, but W was 4 times as high. Al was about 2 to 3.5 times as high as published even without it. TiN, HfN, TaC and NbC, which were checked for their high values, were 4 to 9 times as high as published lattice parts.", "The supercells' electrons are smeared by 0.2 eV, which weakens any anomaly that comes from the Fermi surface.", "Wavevectors q are in the reciprocal axes of the conventional cell.", "The values leave out spin–orbit coupling.", "The remaining notes are on the crystal's structure and ground state.", "r²SCAN puts Cu's and Ag's filled d levels too high, so such a compound's gap is typically 0.6 to 1.1 eV too narrow, and can close."], "caution": "Some of these results are doubtful; see the notes after them.", "values": {"conductivity_W_per_m_K": null}, "structure": {"cell": {"a": 11.882, "b": 6.837, "c": 6.547}, "sites": [["Cu", "8b", 0.159, 0.1734, 0], ["Sn", "4a", 0, 0.3231, 0.5046], ["Se", "8b", 0.1769, 0.1563, 0.6335], ["S", "4a", 0, 0.3218, 0.115]], "relaxed_in": "r²SCAN", "starting_structure": "a calculated one from the Alexandria database"}, "ground_state": {"method": "r²SCAN", "program": "dft", "energy_above_hull_meV_per_atom": 40, "magnetic_order": "none"}, "notes_on_the_results": {"notes": ["The conductivity isn't settled, since in displacements as large as thermal motion's at 600 K the cubic forces are 33.9% of the harmonic ones, and we trust force constants of the lattice at rest only up to 30%. The fitted force constants give no imaginary phonon.", "Its phonons' widths are on average 9.5% of their frequencies, where we trust this perturbation theory only up to 8%. Without four-phonon scattering, whose calculated rates are unsure once they are so high, the mean width would be 4.8%. The solution itself came to 2.43 W/(m K), as a mean over directions. That and the figures below may be far off, and count as no values. In our tests, crystals that were too anharmonic mostly came out at 0.4 to 0.9 times their measured conductivities, but CuI at 4 times. The force constants were fitted to the forces in 118 randomly displaced supercells, without the long-range forces of Born charges, which need a gap.", "By direction, the solution came to 2.31 W/(m K) along a, 2.35 along b and 2.62 along c.", "The heat capacity is 1.84 MJ/(m³ K). In displacements as large as classical thermal motion's, the cubic forces are 34% of the harmonic ones. The strongest bonds set that figure, which says little of a loosely held atom. Over all the modes, most of which carry little heat, the phonons' widths are on average 9.5% of their frequencies, and would be 4.8% without four-phonon scattering. Four-phonon collisions make 29% of the scattering of those that carry the heat.", "Half of the heat is carried by phonons below 27 cm⁻¹, and nine tenths below 61, in a spectrum that reaches 288 and whose widest gap runs from 210 to 236. Half is carried by free paths of over 95 nm, in modes that hold 0.32% of the heat capacity. Half is carried by phonons that are faster than 2.0 km/s, and half by those that live longer than 39 ps. These medians follow whichever modes still carry the heat, so more scattering can raise them.", "By frequency, 20% of the heat is carried below 20 cm⁻¹, and from there, in steps of 10 cm⁻¹, the shares are 36, 21, 7, 6, 3, 2 and 2%, with 4% above 90. By branch, counted from the lowest at each wavevector, the first 6 carry 28, 32, 26, 2, 2 and 1%, and the other 30 together 9%.", "These are the 8 modes with the largest shares of the heat on this mesh of 810 wavevectors, each with its number of equivalent wavevectors, its frequency, speed and lifetime, and their joint share: branch 3 at q = (0, 0, 1/9), ×2, 27 cm⁻¹, 4.7 km/s, 70 ps, 5.0%; branch 3 at q = (0, 1/9, 0), ×2, 23 cm⁻¹, 4.2 km/s, 75 ps, 4.1%; branch 2 at q = (1/5, 1/9, 1/9), ×8, 23 cm⁻¹, 2.4 km/s, 64 ps, 3.4%; branch 3 at q = (1/5, 0, 0), ×2, 25 cm⁻¹, 4.2 km/s, 55 ps, 3.2%; branch 3 at q = (0, 1/9, 1/9), ×4, 33 cm⁻¹, 4.1 km/s, 33 ps, 3.0%; branch 3 at q = (1/5, 1/9, 1/9), ×8, 40 cm⁻¹, 3.9 km/s, 18 ps, 2.7%; branch 3 at q = (1/5, 0, 1/9), ×4, 33 cm⁻¹, 4.0 km/s, 28 ps, 2.5%; branch 1 at q = (1/5, 1/9, 1/9), ×8, 20 cm⁻¹, 2.0 km/s, 64 ps, 2.5%. The modes nearest Γ also stand for the longer waves that the mesh misses, so their shares, and those of the lowest frequencies, depend on the mesh. The four-phonon rates are sampled at random, so the lifetime and share of a mode that is scattered mostly that way can be far off.", "It would be 41% higher without four-phonon scattering, the same with one isotope of each element, and the same by relaxation times, which treat every collision as resisting the flow. Tunnelling between modes gives 7% of it, or 0.17 W/(m K), which is left out of the shares of the heat above. Our own correction for the longest sound waves, which phono3py's mesh samples poorly, gives 17% of the conductivity. In grains of 100 nm, whose walls scatter every phonon, it is 1.37 W/(m K), or 56% as much. That includes 0.17 W/(m K) of tunnelling, which was calculated again with the walls' scattering added to the modes' widths. Of the heat in those grains, tunnelling aside, half is carried below 35 cm⁻¹ and nine tenths below 79, and the lowest three branches carry 75%. With tunnelling, the conductivity within such a grain is 1.35 W/(m K) along a, 1.29 along b and 1.47 along c. Tunnelling isn't calculated again for the mean values without four-phonon scattering and with one isotope of each element, but is held at 0.17 W/(m K).", "By the fitted force constants, the lowest optical mode at Γ is 45 cm⁻¹, moving the atoms mostly along a, with 34% of its kinetic energy on Se, 31% on Cu and 30% on Sn; and the lowest mode of the waves that double the cell, at q = (0, 0, 1/2), is 38 cm⁻¹, moving the atoms mostly along a, with 35% of its kinetic energy on Se, 32% on Cu and 27% on Sn. Under 40 cm⁻¹ the fit can be off by tens of cm⁻¹, and can hide a weak instability. A mode can be low because its atoms are heavy, so these shares needn't show which atom is held most loosely.", "At 600 K its phonons are strongly damped. Heat then also shifts their frequencies, which is left out, and can change the value by a third or more.", "A separate calculation of its harmonic spectrum, by frozen waves, found no imaginary mode at its own wavevectors."]}, "run_times": {"this_property": ["Drawing of randomly displaced supercells: 2 s on 4 vCPUs (AMD EPYC).", "r²SCAN single point, 122 runs: from 14 s (36 atoms, 16 k-points) to 1.7 min (60 atoms, 36 k-points) on 16 vCPUs (AMD EPYC), summing to 81 min.", "phono3py and FourPhonon, phonon Boltzmann transport with three-phonon scattering and randomly sampled four-phonon processes, after a fit of force constants to given forces (12 atoms, 810 three-phonon q-points): 4.5 min on 16 vCPUs (AMD EPYC).", "Together these used 23 vCPU-hours."]}}